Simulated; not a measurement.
{"formula": "BeGeN2", "space_group": "I-42d", "property": "electronic permittivity and Born charges", "method": {"name": "HSE06 perturbation theory, with the ions held, on the structure from r²SCAN", "program": "dft", "known_error": "In our tests of HSE06 on 19 crystals without moments, the electronic permittivity was typically 2% from the measured one, and at worst 35% too low."}, "notes": ["The indices and the reflectance, at normal incidence, hold well below the gap and above the vibrations, and the polarisability is by Clausius and Mossotti's relation. A single permittivity is a mean over directions, and the single index and the reflectance follow from the mean electronic permittivity. The principal indices are listed lowest first, and the birefringence is their spread.", "Tensors have x along a and y in the plane of a and b, and a Born tensor is that of the atom at its site's listed position, with a row for each direction of the field.", "The structure's stability wasn't tested in HSE06.", "The remaining notes are on the crystal's structure and ground state.", "The gap in r²SCAN is typically 20 to 30% too narrow, by our tests."], "values": {"electronic_permittivity": 4.79, "refractive_index": 2.19, "principal_refractive_indices": [2.183, 2.183, 2.2], "birefringence": 0.017, "reflectance_below_the_gap": 0.139, "electronic_polarisability_Å3_per_formula_unit": 4.9, "electronic_permittivity_tensor": [[4.77, 0, 0], [0, 4.77, 0], [0, 0, 4.84]], "born_charges_e": [{"site": "Be", "mean": 1.75, "tensor": [[1.8, 0.22, 0], [-0.22, 1.8, 0], [0, 0, 1.66]]}, {"site": "Ge", "mean": 3.12, "tensor": [[3.01, -0.34, 0], [0.34, 3.01, 0], [0, 0, 3.34]]}, {"site": "N", "mean": -2.44, "tensor": [[-2.33, 0, 0], [0, -2.48, 0.13], [0, 0.09, -2.5]]}]}, "structure": {"cell": {"a": 4.177, "c": 8.429}, "sites": [["Be", "4a", 0, 0, 0], ["Ge", "4b", 0, 0, 0.5], ["N", "8d", 0.2321, 0.25, 0.125]], "relaxed_in": "r²SCAN", "starting_structure": "a calculated one from the Alexandria database"}, "ground_state": {"method": "r²SCAN", "program": "dft", "energy_above_hull_meV_per_atom": 0, "magnetic_order": "none"}, "notes_on_the_results": {"notes": ["The field's first k-mesh was too coarse, so HSE06's response is from a finer one."]}, "run_times": {"this_property": ["HSE06 single point (8 atoms, 32 k-points): 7 s on 16 vCPUs (AMD EPYC).", "HSE06 DFPT permittivity and Born charges with their ground state, 2 runs (8 atoms): 63 s (32 k-points) and 9.6 min (147 k-points) on 16 vCPUs (AMD EPYC).", "Together these used 2.9 vCPU-hours."]}}